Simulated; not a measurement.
{"formula": "Fe3(PO4)4", "space_group": "P2_1/c", "property": "band gap", "method": {"name": "HSE06, without phonons or spin–orbit coupling", "program": "dft", "known_error": "In our tests on 44 magnetic insulators of 3d metals, HSE06 missed the measured gap, mostly an edge of absorption, by 0.7 eV on average, and was usually too wide."}, "notes": ["The least direct gap is taken within one spin.", "HSE06 can hold up moments and open a false gap in a compound that is really a metal, as many with one d electron or a mixed valence are.", "Coordinates of k are in the reciprocal axes of the conventional cell.", "The remaining notes are on the crystal's structure and ground state.", "r²SCAN+U can choose the wrong magnetic order, or give one to a crystal that really has none."], "caution": "The crystal's structure or ground state is in some doubt; see the notes after the results.", "values": {"band_gap_eV": 0.41, "gap_type": "indirect", "valence_top_at": "Γ", "conduction_bottom_at": "zone-boundary point k = (0, 0.5, 0)", "least_direct_gap_eV": 0.48, "least_direct_gap_at": "zone-boundary point k = (0.5, 0.5, 0)", "sizes_of_the_largest_moments_within_atomic_spheres_μB": {"Fe": 3.86, "O": 0.17}}, "structure": {"cell": {"a": 7.757, "b": 4.935, "c": 15.79, "beta": 110.32}, "sites": [["Fe", "2a", 0, 0, 0], ["Fe", "4e", 0.3365, 0.17, 0.2983], ["P", "4e", 0.0128, 0.5059, 0.1428], ["P", "4e", 0.4336, 0.1323, 0.117], ["O", "4e", 0.0517, 0.6908, 0.9359], ["O", "4e", 0.0447, 0.7894, 0.1125], ["O", "4e", 0.1274, 0.0038, 0.3086], ["O", "4e", 0.2043, 0.0615, 0.7127], ["O", "4e", 0.258, 0.1026, 0.0353], ["O", "4e", 0.4067, 0.022, 0.2036], ["O", "4e", 0.4132, 0.053, 0.8908], ["O", "4e", 0.5128, 0.5679, 0.8786]], "relaxed_in": "r²SCAN+U (U = 2.5 eV on Fe)", "starting_structure": "a calculated one from the Alexandria database"}, "ground_state": {"method": "r²SCAN+U", "program": "dft", "energy_above_hull_meV_per_atom": 148, "band_gap_eV": 0.0, "magnetic_order": "ferromagnetic"}, "notes_on_the_results": {"notes": ["Both edges belong to the majority spin.", "The remaining notes are on the crystal's structure and ground state.", "The crystal comes out as a metal with its U, which suits insulators: a U favours moments, and an order of charges or orbitals that would open a gap can be missed."]}, "run_times": {"this_property": ["HSE06 single point with band energies, 5 runs (46 atoms, 32 k-points, spin-polarised): from 2.4 min (bands at 6 k-points) to 2.9 min (bands at 9 k-points) on 32 vCPUs (AMD EPYC), summing to 13 min.", "PBEsol+U single point, 2 runs (46 atoms, 6 k-points, spin-polarised): 21 to 22 s each on 4 vCPUs (AMD EPYC).", "PBEsol+U search for the lowest filling of the orbitals (46 atoms, 6 k-points, spin-polarised, light settings): 58 s on 4 vCPUs (AMD EPYC).", "Together these used 7.3 vCPU-hours."]}}